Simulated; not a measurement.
{"material": "Fm-3m TaC(100) on Pm-3n W(100)", "family": "joints between two conductors", "design": {"substrate": "W Pm-3n", "film": "TaC", "fit": 1}, "method": "One abrupt interface between two stoichiometric slabs in vacuum, at 0 K, with the film strained to the substrate. Indices are on the axes of each space group's standard setting. Each crystal was relaxed beforehand in r²SCAN+rVV10 in VASP. The learned potential PET-MAD ranked its faces and endings, and with D3 chose the arrangement, and but for magnetic metals and some other magnets set the film's thinning and inner displacements and each slab's far face, which DFT holds as they are. r²SCAN+rVV10 in our DFT code (PAW, 480 eV, dipole correction) relaxed up to 6 Å on each side of the interface, and the same atoms of each slab alone, for up to three pairs of endings. The values are those of the pair with the highest work of separation less the cost of its two cuts, which is the potential's less what the bare slabs gain in DFT.", "check_against_measurements": {"summary": "The works were compared with published values for 30 pairs. The 6 pairs of solid elements, whose values rest on estimated surface energies, were 0.27 J/m² off (root mean square), but the 24 of a metal on a carbide, nitride or boride, mostly measured as liquid drops and then raised by 28% (the median by which the solid metals' calculated surface energies exceed their liquids' measured surface tensions), were 1.3 J/m² too high on average, and their differences hardly beat predicting none (1.15 against 1.26 J/m²). The work functions of 41 faces, nearly all of elements, were 0.31 eV off, and 0.11 eV too low on average. Works between other compounds, and the distance, are unchecked. About a fifth of the library was added after this comparison: most of its magnets, ordered alloys and semimetals, every crystal of over 24 atoms, and those with Pr, Nd or a noble gas.", "properties": {"work of separation": {"bar": "missed, with an error in a change of 1.18 J/m², against a bar of 0.45 and 1.44 for predicting no change", "least_change_taken_as_resolved": "1.45 J/m²"}, "contact potential": {"bar": "missed, with an error in a change of 0.41 eV, against a bar of 0.30 and 0.82 for predicting no change", "least_change_taken_as_resolved": "0.45 eV"}}}, "warnings": ["Nothing tests how far the two crystals would react in time, or whether this interface could be grown. Other faces, endings or oxygen contents can give very different values."], "substrate": {"formula": "W", "space_group": "Pm-3n", "lattice_lengths_A": [5.037, 5.037, 5.037], "face": "(100)", "cells_in_the_ending": 1, "outer_planes_before_relaxing": "W₃, W at 1.3 Å, W₃ at 2.5 Å", "bare_work_function_eV": 5.13}, "film": {"formula": "TaC", "space_group": "Fm-3m", "lattice_lengths_A": [4.455, 4.455, 4.455], "face": "(100)", "cells_in_the_ending": 1, "outer_planes_before_relaxing": "TaC, TaC at 2.2 Å", "on_the_relaxed_bare_face": "each element's outermost atom lies at a depth of 0.0 Å for C and 0.2 Å for Ta", "note": "The lattice lengths are the unstrained crystal's, and the bare levels the strained film's.", "bare_work_function_eV": 3.63}, "fit": "5 cells of TaC(100) on 2 of W(100), with [031] along [011], in 50.7 Å² and 100 atoms; the film is strained by +1.1% and +1.1% in the plane and −0.1% along its normal", "values": {"work_of_separation_J_per_m2": 3.93, "shortest_distance_across_A": 2.28, "contact_potential_eV": -1.49}, "standard_errors": {}, "definitions": {"work_of_separation_J_per_m2": "The energy to part the interface into two relaxed slabs, with the film still strained.", "shortest_distance_across_A": "The shortest distance between an atom of the substrate and one of the film.", "contact_potential_eV": "The film's work function less the substrate's, on the bare faces that join."}, "search": ["the learned potential PET-MAD, with D3's dispersion, relaxed 32 placings of 2 pairs of endings, and has a work of separation of 4.09 J/m² for this one", "W ends, before relaxing and in one cell of its face, in W₃, W at 1.3 Å, W₃ at 2.5 Å", "TaC ends, before relaxing and in one cell of its face, in TaC, TaC at 2.2 Å"], "other_endings": ["in the same DFT with W ending in W, W₃ at 1.3 Å, W at 2.5 Å, which ranks 0.65 J/m² behind: contact potential −0.75 eV and work of separation 3.25 J/m², with a bare work function of 4.38 eV for W and C–W nearest across (its joined cell's furthest atom, of W, moved 0.98 Å)"], "bonding": "shortest distance across 2.28 Å (C–W, the film's atom first); contacts within 1.17 times their covalent radii and 0.7 Å of both atoms' shortest: C–W 19.7 per nm² at 2.28–2.77 Å, Ta–W 21.7 per nm² at 2.74–3.46 Å", "structure": {"cell_A": [[5.037, 5.037, 0.0], [-5.037, 5.037, 0.0], [0.0, 0.0, 38.4]], "symbols": "W W W W W W W W W W W W W W W W W W W W W W W W W W W W W W W W W W W W W W W W Ta C Ta C Ta C Ta C Ta C Ta C Ta C Ta C Ta C Ta C Ta C Ta C Ta C Ta C Ta C Ta C Ta C Ta C Ta C Ta C Ta C Ta C Ta C Ta C Ta C Ta C Ta C Ta C Ta C Ta C", "substrate_atoms": 40, "positions_from_the_learned_potential_A": [[-0.01, 2.52, 6.98], [-5.04, 5.04, 7.95], [-2.52, 6.29, 8.19], [2.52, 3.79, 8.19], [-0.0, 2.52, 9.36], [2.52, 2.52, 10.64], [-3.78, 5.04, 10.61], [-1.25, 5.04, 10.61], [0.0, 2.52, 11.9], [0.0, 0.0, 13.14], [-2.52, 6.3, 13.14], [2.52, 3.78, 13.14], [0.0, 2.52, 14.45], [-2.52, 7.55, 15.62], [-3.78, 5.02, 15.61], [-1.25, 5.04, 15.64], [-0.03, 2.54, 17.02], [-0.01, 0.05, 18.21], [-2.56, 6.32, 18.04], [2.57, 3.74, 18.01], [-0.01, 7.55, 6.98], [0.0, 5.04, 7.95], [2.52, 6.29, 8.19], [-2.52, 3.79, 8.19], [-0.0, 7.55, 9.36], [-2.52, 2.52, 10.64], [1.25, 5.04, 10.61], [3.79, 5.04, 10.61], [0.0, 7.55, 11.9], [0.0, 5.04, 13.14], [2.52, 6.3, 13.14], [-2.52, 3.78, 13.14], [-0.0, 7.55, 14.45], [2.52, 7.54, 15.6], [1.25, 5.03, 15.64], [3.78, 5.04, 15.62], [0.01, 7.54, 17.03], [0.01, 5.02, 18.15], [2.49, 6.29, 18.05], [-2.54, 3.79, 17.99], [-3.45, 4.58, 31.2], [-1.44, 5.59, 31.42], [0.58, 1.56, 29.07], [-3.45, 4.58, 29.15], [-3.45, 4.58, 26.91], [-0.43, 8.61, 26.91], [0.57, 1.55, 24.69], [-3.46, 4.58, 24.65], [-3.5, 4.6, 22.41], [0.57, 1.58, 22.46], [0.55, 1.74, 20.31], [-3.48, 4.59, 19.91], [-0.43, 3.58, 31.2], [1.59, 4.58, 31.42], [-1.44, 5.59, 29.07], [-0.43, 3.57, 29.15], [-0.43, 3.57, 26.91], [-2.45, 2.57, 26.91], [-1.45, 5.59, 24.72], [-0.43, 3.57, 24.7], [-0.44, 3.6, 22.52], [-1.46, 5.59, 22.55], [-1.45, 5.53, 20.44], [-0.43, 3.64, 20.14], [0.58, 6.6, 31.2], [-2.44, 2.57, 31.42], [-0.43, 8.61, 29.07], [0.58, 6.59, 29.15], [0.58, 6.6, 26.91], [-1.44, 5.59, 26.91], [-0.43, 8.62, 24.68], [0.57, 6.6, 24.69], [0.59, 6.59, 22.5], [-0.43, 8.6, 22.45], [-0.4, 8.43, 20.29], [0.61, 6.52, 20.04], [3.6, 5.59, 31.2], [0.58, 1.56, 31.42], [-2.45, 2.57, 29.07], [3.6, 5.59, 29.15], [3.6, 5.59, 26.91], [1.58, 4.58, 26.91], [-2.45, 2.56, 24.72], [3.6, 5.59, 24.66], [3.64, 5.56, 22.41], [-2.44, 2.57, 22.56], [-2.43, 2.58, 20.47], [3.63, 5.61, 19.97], [-2.44, 7.61, 31.2], [-0.43, 8.61, 31.42], [1.58, 4.58, 29.07], [-2.45, 7.6, 29.15], [-2.45, 7.6, 26.91], [0.58, 1.56, 26.91], [1.6, 4.58, 24.72], [-2.45, 7.6, 24.67], [-2.44, 7.6, 22.45], [1.61, 4.58, 22.55], [1.6, 4.62, 20.45], [-2.44, 7.6, 19.97]], "relaxed_positions_A": [[-0.01, 2.52, 6.98], [-5.04, 5.04, 7.95], [-2.52, 6.29, 8.19], [2.52, 3.79, 8.19], [-0.0, 2.52, 9.36], [2.52, 2.52, 10.64], [-3.78, 5.04, 10.61], [-1.25, 5.04, 10.61], [0.0, 2.52, 11.9], [0.0, 0.0, 13.14], [-2.52, 6.3, 13.14], [2.52, 3.78, 13.14], [0.0, 2.51, 14.45], [-2.52, 7.55, 15.64], [-3.78, 5.01, 15.63], [-1.25, 5.05, 15.63], [-0.03, 2.52, 17.01], [-0.01, 0.04, 18.2], [-2.59, 6.32, 18.06], [2.59, 3.75, 18.04], [-0.01, 7.55, 6.98], [0.0, 5.04, 7.95], [2.52, 6.29, 8.19], [-2.52, 3.79, 8.19], [-0.0, 7.55, 9.36], [-2.52, 2.52, 10.64], [1.25, 5.04, 10.61], [3.79, 5.04, 10.61], [0.0, 7.55, 11.9], [0.0, 5.04, 13.14], [2.52, 6.3, 13.14], [-2.52, 3.78, 13.14], [-0.01, 7.56, 14.45], [2.52, 7.55, 15.61], [1.25, 5.02, 15.63], [3.78, 5.05, 15.64], [0.02, 7.55, 17.01], [0.0, 5.02, 18.11], [2.46, 6.28, 18.06], [-2.5, 3.81, 18.0], [-3.46, 4.57, 31.22], [-1.45, 5.57, 31.43], [0.56, 1.54, 29.09], [-3.47, 4.57, 29.17], [-3.47, 4.57, 26.93], [-0.44, 8.6, 26.93], [0.57, 1.54, 24.69], [-3.47, 4.57, 24.69], [-3.5, 4.58, 22.46], [0.56, 1.56, 22.48], [0.54, 1.73, 20.32], [-3.5, 4.58, 19.9], [-0.44, 3.56, 31.22], [1.57, 4.57, 31.43], [-1.45, 5.57, 29.09], [-0.44, 3.56, 29.17], [-0.44, 3.56, 26.93], [-2.46, 2.55, 26.93], [-1.46, 5.58, 24.7], [-0.44, 3.56, 24.72], [-0.47, 3.56, 22.53], [-1.46, 5.58, 22.55], [-1.45, 5.53, 20.44], [-0.47, 3.63, 20.15], [0.57, 6.58, 31.22], [-2.46, 2.55, 31.43], [-0.44, 8.6, 29.09], [0.56, 6.58, 29.17], [0.56, 6.58, 26.93], [-1.45, 5.57, 26.93], [-0.45, 8.6, 24.68], [0.56, 6.58, 24.71], [0.59, 6.58, 22.52], [-0.44, 8.58, 22.47], [-0.43, 8.41, 20.3], [0.59, 6.5, 20.08], [3.59, 5.58, 31.22], [0.57, 1.54, 31.43], [-2.46, 2.55, 29.09], [3.59, 5.57, 29.17], [3.59, 5.57, 26.93], [1.57, 4.57, 26.93], [-2.46, 2.55, 24.7], [3.59, 5.57, 24.69], [3.62, 5.55, 22.45], [-2.46, 2.55, 22.56], [-2.45, 2.56, 20.47], [3.61, 5.59, 19.95], [-2.46, 7.59, 31.22], [-0.44, 8.6, 31.43], [1.57, 4.57, 29.09], [-2.46, 7.59, 29.17], [-2.46, 7.59, 26.93], [0.56, 1.54, 26.93], [1.58, 4.56, 24.7], [-2.46, 7.59, 24.7], [-2.46, 7.59, 22.48], [1.58, 4.56, 22.55], [1.54, 4.6, 20.45], [-2.46, 7.59, 20.02]], "largest_force_eV_per_A": 0.048}, "run_times": ["structure search with the learned potential PET-MAD and D3 (100 atoms): 179 s on 16 vCPUs (AMD EPYC).", "r²SCAN+rVV10 relaxation of a slab in our DFT code, 5 runs (40 to 100 atoms): 41 to 220 s each on 16 vCPUs (AMD EPYC, Intel Xeon).", "r²SCAN+rVV10 single point of a slab in our DFT code, 5 runs (40 to 100 atoms): 38 to 320 s each on 16 vCPUs (AMD EPYC)."]}